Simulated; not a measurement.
{"formula": "Fe5O(PO4)3", "space_group": "P2_1/m", "property": "magnetic ground state among collinear orders", "method": {"name": "r²SCAN+U (U = 2.5 eV on Fe)", "program": "dft", "known_error": "On oxides and halides with a U in our tests, it told rightly whether a magnet has a net moment or is an antiferromagnet in 158 of 184, missed measured ordered moments by 0.3 μB on average, and gave an order to 10 of 11 that really have none. Its competing phases and elements may have used any of our builds. Put on one zero, their energies agreed within 0.13 meV per atom in nine of ten, but about one magnetic run in fifty ended in another state."}, "notes": ["The moments are spins alone, and a site's is that within a sphere whose radius is about 0.4 of its atom's shortest bond.", "A label such as Fe1 counts that element's sites, in the structure's order.", "In our tests on oxides, the gap in r²SCAN with a U missed measured ones by 0.5 eV on average, and was about as often too wide as too narrow."], "caution": "Some of these results are doubtful; see the notes after them.", "structure": {"cell": {"a": 8.51, "b": 6.219, "c": 9.781, "beta": 95.27}, "sites": [["Fe", "2e", 0.0872, 0.25, 0.1197], ["Fe", "2e", 0.2669, 0.25, 0.5635], ["Fe", "2e", 0.3459, 0.25, 0.9145], ["Fe", "4f", 0.393, 0.0024, 0.2338], ["P", "2e", 0.6142, 0.25, 0.4839], ["P", "2e", 0.684, 0.25, 0.0839], ["P", "2e", 0.9814, 0.25, 0.7849], ["O", "2e", 0.0749, 0.25, 0.6621], ["O", "2e", 0.0982, 0.25, 0.9181], ["O", "2e", 0.3128, 0.25, 0.1183], ["O", "2e", 0.4597, 0.25, 0.386], ["O", "2e", 0.552, 0.25, 0.6341], ["O", "2e", 0.6158, 0.25, 0.9309], ["O", "2e", 0.8632, 0.25, 0.0971], ["O", "4f", 0.123, 0.5444, 0.2098], ["O", "4f", 0.2883, 0.5511, 0.53], ["O", "4f", 0.3773, 0.5479, 0.8467]], "relaxed_in": "r²SCAN+U (U = 2.5 eV on Fe)", "starting_structure": "a calculated one from the Materials Project"}, "values": {"magnetic_order": "antiferromagnetic", "kind_of_order_is_decided_in_this_method": true, "net_moment_μB_per_formula_unit": 0.0, "site_moments_μB": {"Fe1": [3.9, -3.9], "Fe2": [3.36, -3.36], "Fe3": [3.37, -3.37], "Fe4": [3.39, -3.39], "O1": [0.05, -0.05], "O2": [0.11, -0.11], "O3": [0.1, -0.1], "O4": [0.05, -0.05], "O7": [0.08, -0.08], "O8": [0.05, -0.05], "O9": [0.03, -0.03], "O10": [0.05, -0.05, 0.02, -0.02]}, "list_of_orders": [{"order": "the ground state's order (spins opposed in none of the Fe4–Fe4 pairs at 3.07 Å, all of the Fe1–Fe4 pairs at 3.09 Å, none of the Fe1–Fe3 pairs at 3.14 Å, all of the Fe4–Fe4 pairs at 3.15 Å and half of the Fe1–Fe1 pairs at 4.11 Å)", "energy_meV_per_magnetic_atom": -14.4}, {"order": "spins opposed in all of the Fe4–Fe4 pairs at 3.07 Å, half of the Fe1–Fe4 pairs at 3.09 Å, all of the Fe1–Fe3 pairs at 3.14 Å, all of the Fe4–Fe4 pairs at 3.15 Å and none of the Fe1–Fe1 pairs at 4.11 Å", "energy_meV_per_magnetic_atom": -12.4}, {"order": "spins opposed in none of the Fe4–Fe4 pairs at 3.07 Å, all of the Fe1–Fe4 pairs at 3.09 Å, none of the Fe1–Fe3 pairs at 3.14 Å, none of the Fe4–Fe4 pairs at 3.15 Å and all of the Fe1–Fe1 pairs at 4.11 Å", "energy_meV_per_magnetic_atom": -12.1}, {"order": "parallel spins", "energy_meV_per_magnetic_atom": 0}]}, "ground_state": {"method": "r²SCAN+U", "program": "dft", "energy_above_hull_meV_per_atom": 51}, "notes_on_the_results": {"notes": ["By their coarse meshes of k-points, the list's energies can be several meV off.", "Spins are parallel out to 3.11 Å, and opposed in all of the Fe1–Fe4 pairs at 3.14 Å and in all of the Fe4–Fe4 pairs at 3.14 Å.", "This is the lowest state found from 67 collinear starts. The list's distances and energies, per Fe, are from rougher runs with fewer k-points, on the structure relaxed from parallel spins. With the two compared states relaxed and with the full k-points, this state lies 18.2 meV per Fe below parallel spins. The list leaves out further states, from −12.0 up.", "The electrons with a U may settle in several states, and this is the lowest that a search found in this cell."]}}